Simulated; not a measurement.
{"title": "Re dissolved in ZrSi₂", "series": ["Guests in ZrSi₂, between the sites", "Guests in ZrSi₂, on the Si site", "Guests in ZrSi₂, on the Zr site", "Re in silicides, between the sites", "Re in silicides, on a metal's site", "Re in silicides, on a non-metal's site"], "method": "Plane-wave PAW DFT in our DFT code, in a neutral periodic cell of the ideal crystal, of fixed size, at 0 K, with no zero-point energy or spin–orbit coupling. The learned potential PET-MAD-S 1.6 proposed starting structures, and gives none of the values. r²SCAN relaxed them with quicker settings: a 2×2×2 k-mesh, a smearing of 0.2 eV, coarser grids, larger cores for a host's late metals, and plane waves that fade out around 390 eV. r²SCAN's energies are single points at those structures, on a 5×5×5 mesh (interpolated from a coarser one) with that cutoff at 450 eV and a search for lower electronic and magnetic states, and are extrapolated from a smearing of 0.1 eV to none. PBEsol, RPBE and optB86b-vdW gave single points on the coarse mesh, with spin only where r²SCAN has moments and with those structures stretched to each one's own lattice, and take r²SCAN's correction for the mesh.", "definitions": "A solution energy is that of putting one guest atom in the crystal, and is positive where that costs energy. The guest comes from hexagonal close-packed Re. A removed host atom goes to a reservoir at either of two limits. Each is where the host meets that pure element (hexagonal close-packed Zr; diamond-cubic Si) or, if that comes first, where the other element's vacancies cost nothing. Each method has its own limits, which are named as in r²SCAN. These are outer bounds, which ignore antisites, the host's other compounds and any that the guest would form. A relaxation volume is by how much the defect would swell the crystal at a fixed shape (which the bulk modulus also assumes), from the cell's pressure. The strain energy is roughly what that swelling would take off the solution energy, and hasn't been taken off. A route's highest saddle includes the making of any vacancy, and so is its activation energy in equilibrium, along its easiest direction. Routes and sites that aren't listed aren't compared, and may be lower.", "known_errors": "These solution energies haven't been checked against measurements. Interstitials' barriers in compounds haven't been checked against measurements. In compounds, activation energies were on average 51% off the measured ones, and 9 of 10 were too high. That misses our mark for the values. In tests, a final mesh 1.6 times as dense moved 9 solution energies by 0.03 eV on average (0.9% of their size, and 0.06 eV at most). Cells of twice the size moved 15 solution energies by 0.05 eV on average (1.4% of their size, and 0.19 eV at most). VASP in our DFT code's place moved 9 solution energies by 0.01 eV on average (0.3% of their size, and 0.03 eV at most).", "doubts": ["Some of these results are doubtful; see the notes after them."], "host": {"name": "ZrSi₂", "structure": "ZrSi₂ type (C49)", "space_group": "Cmcm (63)", "r²SCAN lattice constants, Å": [3.688, 14.868, 3.666], "r²SCAN bulk modulus, GPa": 133, "supercell": "120 sites, at least 13.93 Å from their images", "formation energy, eV per atom": {"r²SCAN": -0.66, "PBEsol": -0.76, "RPBE": -0.63, "optB86b-vdW": -0.67}, "r²SCAN mean Bader charges, e": {"Zr": 1.44, "Si": -0.72}, "r²SCAN chemical potentials, in eV from the pure elements'": {"Zr-rich (where Si vacancies cost nothing)": {"Zr": -0.4, "Si": -0.79}, "Si-rich": {"Zr": -1.99, "Si": 0.0}}}, "sites": {"on the Zr site": {"solution energy, eV": {"against pure Zr": {"r²SCAN": 3.43, "PBEsol": 3.34, "RPBE": 3.21, "optB86b-vdW": 3.35}, "Zr-rich (where Si vacancies cost nothing)": {"r²SCAN": 3.03, "PBEsol": 3.34, "RPBE": 2.99, "optB86b-vdW": 3.35}, "Si-rich": {"r²SCAN": 1.45, "PBEsol": 1.06, "RPBE": 1.33, "optB86b-vdW": 1.34}}, "agreement": "r²SCAN, PBEsol, RPBE and optB86b-vdW put its value against pure Zr from 3.21 to 3.43 eV, a spread of 6% of r²SCAN's value.", "in r²SCAN": {"guest's nearest atoms' distances, Å": {"Si": [2.55, 2.55, 2.55, 2.55, 2.7, 2.7, 2.7, 2.7, 3.29, 3.29]}, "guest's Bader charge, e": -0.42, "guest's Bader volume, Å³": 19.1, "guest's moment, μB": 0.0, "relaxation volume, Å³": -8.5, "those distances in the perfect crystal, Å": {"Si": [2.72, 2.72, 2.72, 2.72, 2.82, 2.82, 2.82, 2.82, 2.98, 2.98]}, "guest's distance from the site, Å": 0.39, "largest move of a host atom, Å": 0.16, "strain energy of the fixed cell, eV": 0.01, "atoms around the guest (x y z from it, Å)": "Si 1.84 -1.76 0.00; Si -1.84 -1.76 0.00; Si 0.00 -1.78 1.82; Si 0.00 -1.78 -1.82; Si 1.72 1.13 -1.74; Si 1.72 1.13 1.74; Si -1.73 1.13 1.74; Si -1.73 1.13 -1.74; Si 1.80 2.75 0.00; Si -1.81 2.75 0.00"}}, "on the Si site": {"solution energy, eV": {"against pure Si": {"r²SCAN": 2.15, "PBEsol": 2.44, "RPBE": 2.14, "optB86b-vdW": 2.29}, "Zr-rich (where Si vacancies cost nothing)": {"r²SCAN": 1.36, "PBEsol": 1.3, "RPBE": 1.31, "optB86b-vdW": 1.28}, "Si-rich": {"r²SCAN": 2.15, "PBEsol": 2.44, "RPBE": 2.14, "optB86b-vdW": 2.29}}, "agreement": "r²SCAN, PBEsol, RPBE and optB86b-vdW put its value against pure Si from 2.14 to 2.44 eV, a spread of 14% of r²SCAN's value.", "in r²SCAN": {"guest's nearest atoms' distances, Å": {"Si": [2.6, 2.6, 2.77, 2.77, 2.77, 2.78], "Zr": [2.74, 2.74, 2.74, 2.74]}, "guest's Bader charge, e": -0.82, "guest's Bader volume, Å³": 19.9, "guest's moment, μB": 0.0, "relaxation volume, Å³": 4.3, "those distances in the perfect crystal, Å": {"Si": [2.39, 2.39], "Zr": [2.72, 2.72, 2.72, 2.72, 2.98, 2.98]}, "guest's distance from the site, Å": 0.78, "largest move of a host atom, Å": 0.36, "strain energy of the fixed cell, eV": 0.0, "atoms around the guest (x y z from it, Å)": "Si 0.00 2.00 1.65; Si 0.00 2.00 -1.65; Zr -1.95 0.00 1.92; Zr 1.95 0.00 1.92; Zr 1.95 0.00 -1.92; Zr -1.95 0.00 -1.92; Si 1.80 -2.10 0.00; Si -1.80 -2.10 0.00; Si 0.00 -2.10 1.81; Si 0.00 -2.10 -1.81", "each Wyckoff site's energy over the lowest, with the quicker settings, eV": [["4c", 0.0], ["4c", 0.14]]}}, "added, as an interstitial": {"solution energy, eV": {"r²SCAN": 0.45, "PBEsol": 0.86, "RPBE": 0.65, "optB86b-vdW": 0.81}, "agreement": "r²SCAN, PBEsol, RPBE and optB86b-vdW put it from 0.45 to 0.86 eV, a spread of 91% of r²SCAN's value.", "in r²SCAN": {"form": "The guest lies off the sites, 1.99 Å from the nearest.", "guest's nearest atoms' distances, Å": {"Si": [2.32, 2.32, 2.32, 2.32, 2.33], "Zr": [2.92, 2.98, 2.98, 2.98, 2.98]}, "guest's Bader charge, e": -1.79, "guest's Bader volume, Å³": 20.2, "guest's moment, μB": 0.0, "relaxation volume, Å³": 21.3, "atoms around the guest (x y z from it, Å)": "Si 2.16 0.85 0.00; Si -2.16 0.85 0.00; Si 0.00 0.84 -2.17; Si 0.00 0.84 2.17; Si 0.00 -2.33 0.00; Zr 0.00 2.92 0.00; Zr 1.87 -1.36 1.88; Zr 1.87 -1.36 -1.88; Zr -1.87 -1.36 -1.88; Zr -1.87 -1.36 1.88", "strain energy of the fixed cell, eV": 0.09}}}, "compared": {"Zr-rich (where Si vacancies cost nothing)": {"lowest of these sites": {"r²SCAN": "interstitial", "PBEsol": "interstitial", "RPBE": "interstitial", "optB86b-vdW": "interstitial"}, "each route's highest saddle over the guest on its lowest site, eV": {"as an interstitial": {"r²SCAN": 3.85, "PBEsol": 3.52, "RPBE": 3.51, "optB86b-vdW": 3.59}, "by Zr vacancies": {"r²SCAN": 9.36, "PBEsol": 9.91, "RPBE": 8.84, "optB86b-vdW": 9.64}}, "lowest of these routes": {"r²SCAN": "as an interstitial", "PBEsol": "as an interstitial", "RPBE": "as an interstitial", "optB86b-vdW": "as an interstitial"}}, "Si-rich": {"lowest of these sites": {"r²SCAN": "interstitial", "PBEsol": "interstitial", "RPBE": "interstitial", "optB86b-vdW": "interstitial"}, "each route's highest saddle over the guest on its lowest site, eV": {"as an interstitial": {"r²SCAN": 3.85, "PBEsol": 3.52, "RPBE": 3.51, "optB86b-vdW": 3.59}, "by Zr vacancies": {"r²SCAN": 6.19, "PBEsol": 5.35, "RPBE": 5.52, "optB86b-vdW": 5.62}}, "lowest of these routes": {"r²SCAN": "as an interstitial", "PBEsol": "as an interstitial", "RPBE": "as an interstitial", "optB86b-vdW": "as an interstitial"}}}, "notes_on_the_results": {"doubts": ["The route by Zr vacancies has doubts, which its own record lists."]}, "run_times": ["r²SCAN relaxation of the perfect supercell, in our DFT code (120 atoms): 83 s on 16 vCPUs (AMD EPYC).", "r²SCAN single points at the full cutoff, on the fine mesh with a search for lower electronic states, and on the coarse mesh, in our DFT code, 8 runs (120 to 121 atoms): 31 to 49 s each on one H100.", "single points in PBEsol, RPBE, optB86b-vdW, in our DFT code, 4 runs (120 to 121 atoms): 10 to 26 s each on one H100.", "relaxations of a reference crystal or molecule in each functional, in our DFT code, 8 runs (2 to 8 atoms): 6 to 79 s each on 8 vCPUs (AMD EPYC).", "a search for single sites' forms with the learned potential PET-MAD-S 1.6, which only proposes structures, 2 runs (120 atoms): 113 to 123 s each on 4 vCPUs (AMD EPYC, Intel Xeon).", "r²SCAN relaxations of one site, in our DFT code, 2 runs (120 atoms): 213 to 649 s each on 8 vCPUs (AMD EPYC 9755).", "a search for forms and paths with the learned potential PET-MAD-S 1.6, which only proposes structures (121 atoms): 1,240 s on 8 vCPUs (AMD EPYC).", "a stretch of the search for the lowest path, which is many r²SCAN relaxations and elastic bands, in our DFT code, 2 runs (121 atoms): 206 to 272 s each on one H100.", "a search for forms and paths with the learned potential PET-OMat-S 1.0, which only proposes structures (121 atoms): 712 s on 8 vCPUs (Intel Xeon)."]}